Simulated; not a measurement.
{"material": "amorphous SiO₂/largely crystalline HfO₂ with an oxide layer of 50% Pb and 50% Sr", "family": "dipole layers between amorphous silica and largely crystalline hafnia", "design": {"dopant": "Sr", "codopant": "Pb", "share": 50}, "added_cations_1e14_per_cm2": {"Pb": 3.63, "Sr": 3.63}, "method": "Learned potentials made this structure. NEP89 quenched the two films, and PET-MAD relaxed them, and then, with every mass set to 25 u, melted the middle of the stack at 5000 K, held it at 3200 K for 4.5 ps, cooled it to 1400 K in 9 ps and then to 100 K, and relaxed it. r²SCAN at 500 eV (PAW, Γ point, dipole correction) then relaxed it for up to 12 steps, towards 0.12 eV/Å. Atoms tagged 0 stayed where the potentials put them, and those tagged 2 moved as one body. The undoped stacks' and crystalline oxides' values were calculated beforehand in the DFT code, with the same PAW files. A threshold shift is the vacuum step of a blank, which is the same stack with a layer of HfO₂, less this stack's.", "check_against_measurements": "This method missed its check: for six elements, differences between mean shifts were 0.32 V off, where 0.25 was allowed and predicting no change gives 0.44. That supports a large change's direction, and not its size. The other quantities are unchecked. No measured shift was compared for Pb. Measured with Sr alone, in other stacks: the most negative of five caps of unknown dose (Kirsch et al., Applied Physics Letters, 2008), whose shifts were 0.25 to 0.6 V in size (Sivasubramani et al., VLSI Symposium 2007).", "limits": "There is no silicon channel, gate metal or fixed charge, and the layer was put at the interface by hand. The potentials have no explicit long-range electrostatics. PET-MAD's energies favour large dipoles more than r²SCAN's do, so it probably exaggerates differences between layers. The slab's free faces can set its gap. The melt's height is fixed by an assumed volume for each oxide, which the added thickness mostly repeats.", "note": "This is one small glass. Its step scatters from glass to glass by 0.6 to 1.2 V, depending on the layer, so only the mean of many is a prediction. A state's shares are as the DFT code divides it among the atoms, and another division would give other shares.", "zero_of_the_shifts": "The blank only adds HfO₂ to HfO₂, which should shift nothing, yet its vacuum step lies 0.26 ± 0.05 V from that of the stack with no layer, for an unknown cause. So the zero of these shifts is unsure by about that much, and those from the blank were mostly more negative than the measured ones.", "threshold_shift_of_all_cells_V": {"mean": -1.064, "standard_error": 0.081, "cells": 126, "mean_from_the_stack_with_no_layer": -0.791}, "r2SCAN": {"vacuum_step_hafnia_less_silica_eV": -0.964, "slab_gap_eV": 3.068, "highest_filled_state_shares": {"O": 0.72, "Si": 0.01, "Hf": 0.03, "Sr": 0.0, "Pb": 0.24}, "lowest_empty_state_shares": {"O": 0.4, "Si": 0.02, "Hf": 0.02, "Sr": 0.06, "Pb": 0.51}, "threshold_shift_V": -0.654, "largest_force_left_eV_per_angstrom": 0.104, "dopants": {"Pb": {"effective_coordination_number": 3.07, "oxygen_bond_angstrom": 2.309, "share_of_its_oxygens_on_Si": 0.5, "share_of_its_oxygens_on_Hf": 0.4}, "Sr": {"effective_coordination_number": 4.78, "oxygen_bond_angstrom": 2.517, "share_of_its_oxygens_on_Si": 0.56, "share_of_its_oxygens_on_Hf": 0.56}}, "Si_O_Si_bridges": 43, "oxygens_on_one_Si": 10, "O_O_bonds": 0}, "structure_from_the_learned_potentials": {"cell_angstrom": [10.5, 10.5, 30.0], "elements": "O O O O O O Si Si O Si Si O Si Si O O O Si O O O O O Si O Si O O O O O O Si O O Si Si Si O Si O O O O Si O O O Si O O Si Si Si O Si O O O Si O Si O O O Si O O O Si O O O Hf O Hf O O Hf O O O O O Hf Hf O O O O O O Hf O Hf O O O O Hf O O O O O O Hf Hf Hf Hf O O Hf O O O Hf Hf O O O Hf O O O Hf Hf Hf O Hf O O O Hf Hf O O Hf O O O O O Hf Sr O Sr Sr O O Pb Pb O Sr Pb O O O O Pb", "tags": "0100101101011100000011111000011001011101100101010000111000100011111111112112211222121222121121121111222111121211222221222121222221211211121121111111111111111111", "positions_angstrom": [[6.141, 8.973, 7.686], [8.428, 2.357, 13.723], [9.391, 1.949, 9.446], [10.166, 5.298, 6.64], [0.957, 7.797, 10.303], [6.963, 2.756, 8.799], [8.307, 3.184, 9.592], [2.734, 9.674, 13.158], [1.742, 6.793, 5.868], [4.626, 9.018, 10.934], [8.683, 5.002, 7.246], [8.798, 0.088, 11.505], [8.591, 3.341, 12.491], [2.217, 5.584, 13.625], [5.403, 3.307, 6.841], [3.148, 7.397, 8.045], [1.824, 9.548, 8.369], [3.17, 6.574, 6.64], [3.683, 3.306, 8.819], [4.172, 9.455, 9.436], [5.428, 10.388, 11.524], [7.731, 3.201, 11.103], [10.054, 3.164, 11.798], [3.429, 3.464, 10.422], [5.169, 7.506, 10.536], [0.199, 6.823, 6.39], [8.494, 9.266, 6.962], [4.538, 7.1, 5.912], [6.724, 8.22, 5.391], [4.323, 2.218, 10.949], [1.311, 9.456, 12.377], [7.877, 6.436, 7.025], [0.592, 8.653, 8.956], [1.986, 3.272, 11.119], [10.077, 9.801, 9.44], [9.026, 0.424, 9.956], [0.864, 7.9, 11.941], [4.677, 1.254, 12.174], [7.638, 0.006, 9.2], [6.878, 5.685, 12.861], [0.992, 4.543, 13.368], [3.407, 5.007, 6.892], [8.854, 4.558, 8.82], [1.197, 2.016, 13.518], [5.357, 8.448, 6.329], [7.0, 7.257, 13.194], [4.016, 9.436, 6.671], [2.64, 0.973, 16.322], [8.147, 7.855, 6.18], [7.968, 3.675, 6.561], [6.979, 1.038, 6.853], [7.304, 10.127, 7.674], [2.148, 9.952, 16.304], [5.165, 5.875, 10.291], [3.422, 0.623, 12.993], [4.506, 4.257, 7.808], [0.11, 7.644, 7.792], [5.345, 5.358, 8.721], [9.871, 7.795, 12.5], [3.329, 9.028, 8.12], [9.567, 7.525, 5.412], [6.842, 2.643, 7.189], [8.312, 4.912, 12.948], [5.95, 4.862, 13.958], [3.7, 8.705, 12.241], [4.72, 3.758, 13.994], [3.863, 5.017, 10.736], [2.367, 9.391, 14.713], [6.356, 5.471, 11.319], [1.024, 3.187, 12.444], [1.897, 6.836, 12.625], [0.572, 9.584, 16.791], [10.388, 3.603, 24.607], [3.347, 9.259, 19.259], [3.057, 8.96, 17.22], [10.387, 10.293, 23.082], [5.137, 9.175, 22.794], [6.985, 7.848, 20.391], [5.223, 6.744, 20.438], [5.136, 6.453, 22.595], [5.138, 3.923, 22.785], [6.885, 3.604, 24.605], [4.976, 2.776, 18.848], [8.637, 9.178, 22.789], [5.106, 1.426, 20.499], [6.887, 5.042, 23.075], [10.389, 6.409, 24.547], [10.385, 1.16, 24.559], [8.647, 2.781, 18.833], [1.636, 9.173, 22.79], [9.434, 7.919, 19.214], [3.427, 5.282, 20.99], [1.636, 7.701, 24.179], [3.417, 0.048, 20.95], [3.418, 4.012, 19.401], [8.638, 3.928, 22.793], [6.763, 9.515, 16.988], [5.124, 5.325, 18.968], [2.096, 5.559, 18.83], [6.708, 9.401, 18.972], [5.144, 1.202, 22.598], [8.637, 6.455, 22.592], [3.384, 8.849, 24.609], [6.825, 0.05, 20.868], [3.468, 7.81, 20.769], [1.469, 8.195, 19.304], [6.874, 3.981, 19.125], [1.637, 2.454, 24.184], [8.582, 6.604, 20.432], [5.136, 7.702, 24.182], [10.472, 5.513, 20.774], [6.854, 2.554, 20.614], [10.389, 5.04, 23.076], [3.387, 6.406, 24.551], [1.641, 6.45, 22.593], [10.385, 8.85, 24.606], [3.387, 10.287, 23.081], [10.456, 9.613, 18.9], [6.886, 6.41, 24.55], [6.887, 8.851, 24.608], [8.638, 1.208, 22.598], [1.617, 1.518, 20.494], [1.639, 3.921, 22.789], [8.525, 5.272, 18.98], [3.388, 3.6, 24.606], [3.388, 5.039, 23.076], [8.636, 7.705, 24.177], [5.138, 2.456, 24.18], [3.389, 1.158, 24.55], [8.604, 1.4, 20.424], [1.633, 1.201, 22.601], [6.85, 5.317, 20.922], [5.048, 0.143, 18.903], [6.887, 10.293, 23.083], [10.274, 4.016, 19.07], [10.383, 10.496, 20.855], [5.061, 8.097, 18.886], [8.637, 2.455, 24.184], [4.29, 3.421, 15.498], [10.347, 2.562, 20.663], [6.891, 1.161, 24.558], [3.381, 2.594, 20.849], [7.574, 6.549, 16.223], [1.822, 6.618, 20.491], [1.227, 6.902, 16.996], [6.709, 3.986, 17.1], [1.762, 3.167, 15.716], [5.093, 1.41, 16.695], [0.052, 4.462, 17.159], [2.261, 5.912, 15.175], [7.869, 8.463, 15.392], [8.55, 4.439, 15.83], [1.688, 3.004, 18.947], [9.917, 0.451, 13.52], [5.414, 5.819, 16.552], [5.253, 2.348, 13.276], [8.595, 0.022, 18.901], [3.508, 4.588, 13.268], [1.733, 0.223, 18.989], [8.092, 8.207, 11.321]]}, "structure_after_r2SCAN": {"cell_angstrom": [10.5, 10.5, 30.0], "elements": "O O O O O O Si Si O Si Si O Si Si O O O Si O O O O O Si O Si O O O O O O Si O O Si Si Si O Si O O O O Si O O O Si O O Si Si Si O Si O O O Si O Si O O O Si O O O Si O O O Hf O Hf O O Hf O O O O O Hf Hf O O O O O O Hf O Hf O O O O Hf O O O O O O Hf Hf Hf Hf O O Hf O O O Hf Hf O O O Hf O O O Hf Hf Hf O Hf O O O Hf Hf O O Hf O O O O O Hf Sr O Sr Sr O O Pb Pb O Sr Pb O O O O Pb", "tags": "0100101101011100000011111000011001011101100101010000111000100011111111112112211222121222121121121111222111121211222221222121222221211211121121111111111111111111", "positions_angstrom": [[6.141, 8.973, 7.686], [8.565, 2.352, 13.718], [9.391, 1.949, 9.446], [10.166, 5.298, 6.64], [1.01, 7.762, 10.252], [6.963, 2.756, 8.799], [8.317, 3.178, 9.578], [2.989, 9.593, 12.997], [1.742, 6.793, 5.868], [4.827, 8.994, 10.833], [8.683, 5.002, 7.246], [8.853, 0.069, 11.509], [8.772, 3.287, 12.456], [2.524, 5.465, 13.48], [5.403, 3.307, 6.841], [3.148, 7.397, 8.045], [1.824, 9.548, 8.369], [3.17, 6.574, 6.64], [3.683, 3.306, 8.819], [4.172, 9.455, 9.436], [5.647, 10.349, 11.402], [7.844, 3.149, 11.119], [10.245, 3.026, 11.816], [3.599, 3.459, 10.44], [5.404, 7.517, 10.401], [0.199, 6.823, 6.39], [8.494, 9.266, 6.962], [4.538, 7.1, 5.912], [6.724, 8.22, 5.391], [4.611, 2.278, 10.892], [1.514, 9.313, 12.348], [7.877, 6.436, 7.025], [0.592, 8.653, 8.956], [2.177, 3.188, 11.138], [10.077, 9.801, 9.44], [9.028, 0.424, 9.958], [1.061, 7.767, 11.893], [4.892, 1.202, 12.045], [7.638, 0.006, 9.2], [7.142, 5.643, 12.71], [1.22, 4.491, 13.346], [3.407, 5.007, 6.892], [8.854, 4.558, 8.82], [1.41, 1.95, 13.543], [5.357, 8.448, 6.329], [7.248, 7.201, 13.099], [4.016, 9.436, 6.671], [3.413, 0.839, 16.069], [8.147, 7.855, 6.18], [7.968, 3.675, 6.561], [6.979, 1.038, 6.853], [7.304, 10.127, 7.674], [2.827, 9.854, 16.107], [5.322, 5.882, 10.265], [3.536, 0.578, 12.68], [4.506, 4.257, 7.808], [0.11, 7.644, 7.792], [5.345, 5.358, 8.721], [10.086, 7.64, 12.492], [3.329, 9.028, 8.12], [9.567, 7.525, 5.412], [6.842, 2.643, 7.189], [8.586, 4.896, 12.807], [6.201, 4.776, 13.723], [3.955, 8.606, 12.136], [5.044, 3.631, 13.906], [4.052, 5.01, 10.791], [2.864, 9.259, 14.551], [6.614, 5.49, 11.165], [1.221, 3.111, 12.463], [2.147, 6.669, 12.417], [1.258, 9.537, 16.612], [11.202, 3.524, 24.292], [4.139, 9.161, 18.968], [3.75, 8.83, 16.969], [11.201, 10.215, 22.767], [5.951, 9.097, 22.479], [7.794, 7.763, 20.068], [6.036, 6.66, 20.129], [5.95, 6.375, 22.28], [5.952, 3.845, 22.47], [7.699, 3.526, 24.29], [5.78, 2.684, 18.549], [9.451, 9.1, 22.474], [5.9, 1.339, 20.189], [7.701, 4.964, 22.76], [11.203, 6.331, 24.232], [11.199, 1.082, 24.244], [9.432, 2.684, 18.531], [2.45, 9.095, 22.475], [10.215, 7.798, 18.849], [4.245, 5.185, 20.674], [2.45, 7.623, 23.864], [4.22, -0.03, 20.642], [4.213, 3.922, 19.072], [9.452, 3.85, 22.478], [7.517, 9.486, 16.68], [5.926, 5.24, 18.664], [2.925, 5.496, 18.512], [7.49, 9.32, 18.66], [5.958, 1.124, 22.283], [9.451, 6.377, 22.277], [4.198, 8.771, 24.294], [7.613, -0.034, 20.555], [4.291, 7.718, 20.459], [2.227, 8.127, 19.109], [7.662, 3.883, 18.819], [2.451, 2.376, 23.868], [9.378, 6.514, 20.112], [5.95, 7.624, 23.867], [11.277, 5.432, 20.455], [7.648, 2.471, 20.317], [11.203, 4.962, 22.761], [4.201, 6.328, 24.236], [2.455, 6.372, 22.278], [11.199, 8.772, 24.291], [4.201, 10.209, 22.766], [11.224, 9.523, 18.656], [7.7, 6.332, 24.235], [7.701, 8.773, 24.292], [9.452, 1.13, 22.283], [2.422, 1.44, 20.186], [2.453, 3.843, 22.474], [9.3, 5.182, 18.67], [4.202, 3.522, 24.291], [4.202, 4.961, 22.761], [9.45, 7.627, 23.862], [5.952, 2.378, 23.865], [4.203, 1.08, 24.235], [9.39, 1.317, 20.124], [2.447, 1.123, 22.286], [7.656, 5.234, 20.611], [5.829, 0.051, 18.592], [7.701, 10.215, 22.768], [11.04, 3.929, 18.814], [11.177, 10.423, 20.57], [5.864, 7.999, 18.562], [9.451, 2.377, 23.869], [4.806, 3.405, 15.471], [11.144, 2.476, 20.368], [7.705, 1.082, 24.243], [4.176, 2.521, 20.529], [8.213, 6.476, 16.003], [2.65, 6.518, 20.192], [1.794, 6.829, 16.811], [7.444, 3.896, 16.798], [2.354, 2.984, 15.655], [5.863, 1.343, 16.384], [0.775, 4.396, 16.921], [2.771, 5.938, 14.956], [8.51, 8.33, 15.097], [9.25, 4.432, 15.578], [2.47, 2.924, 18.624], [10.1, 0.453, 13.473], [6.054, 5.761, 16.326], [5.498, 2.157, 13.252], [9.377, -0.069, 18.618], [3.712, 4.282, 13.209], [2.527, 0.136, 18.704], [8.345, 8.136, 11.252]]}, "run_times": ["melt and quench of 2 cells with the learned potential PET-MAD, 64 runs (160 atoms): 3,573 to 6,079 s each on 4 vCPUs (AMD EPYC, Intel Xeon).", "r²SCAN relaxation, 128 runs (160 atoms): 104 to 586 s each on 16 vCPUs (AMD EPYC, Intel Xeon).", "HSE06 single point, 4 runs (160 atoms): 405 to 635 s each on 16 vCPUs (AMD EPYC)."]}